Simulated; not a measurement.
{"formula": "Zn2Ga2Al3", "space_group": "C2/m", "property": "plasma frequency and Fermi velocity", "method": {"name": "r²SCAN", "program": "The DFT code and BoltzTraP2 26.3.1", "known_error": "In our tests on 28 metals, its plasma frequencies missed the measured ones by 13% in the median and were mostly too high, most of all in the magnets Fe and FeSn, at 1.7 and 2.6 times the measured."}, "notes": ["BoltzTraP2 interpolated the bands from 11090 irreducible k-points. The sums over the Fermi surface are at 300 K, without spin–orbit coupling. The plasma frequency is Drude's, unscreened. All electrons are taken to have one mean free path λ, which isn't calculated. Correlations that make electrons heavier are left out."], "values": {"plasma_frequency_eV": 10.52, "rms_fermi_velocity_1e5_m_per_s": 14.2, "resistivity_times_mean_free_path_1e-16_ohm_m2": 6.58, "lowest_plasma_frequency_eV": 10.1, "highest_plasma_frequency_eV": 11.24, "resistivity_times_mean_free_path_along_best_axis_1e-16_ohm_m2": 6.02, "resistivity_times_mean_free_path_along_worst_axis_1e-16_ohm_m2": 6.99}, "structure": {"cell": {"a": 12.332, "b": 2.842, "c": 6.809, "beta": 111.07}, "sites": [["Zn", "4i", 0.4237, 0, 0.2736], ["Ga", "4i", 0.1353, 0, 0.4275], ["Al", "2a", 0, 0, 0], ["Al", "4i", 0.284, 0, 0.8515]], "relaxed_in": "r²SCAN", "starting_structure": "a calculated one from the Alexandria database"}, "ground_state": {"method": "r²SCAN", "program": "dft", "energy_above_hull_meV_per_atom": 69, "magnetic_order": "none"}, "notes_on_the_results": {"notes": ["The plasma frequency is 11.24 eV at 5° from the normal to the ab plane, 10.20 along b and 10.10 at 5° from a, with a root mean square of 10.52. On their own k-mesh, these sums have 0.34 states per eV and atom at the Fermi level.", "The resistivity times λ is 6.02 × 10⁻¹⁶ Ω m² at 5° from the normal to the ab plane, 6.82 along b and 6.99 at 5° from a, with a harmonic mean of 6.58."]}, "run_times": {"this_property": ["r²SCAN single point with band energies, 14 runs (7 atoms, 450 k-points): from 7 s (bands at 205 k-points) to 21 s (bands at 1,973 k-points) on 16 vCPUs, summing to 3.1 min.", "BoltzTraP2, band interpolation and Boltzmann transport, 3 runs (7 atoms, 6 bands): from 10 s (205 irreducible k-points) to 20 s (1,326 irreducible k-points) on 4 vCPUs (AMD EPYC), summing to 40 s.", "BoltzTraP2, band interpolation and Boltzmann transport, 2 runs (7 atoms, 6 bands): 40 s (3,946 irreducible k-points) and 6.3 min (11,090 irreducible k-points) on 32 vCPUs (AMD EPYC).", "Together these used 4.6 vCPU-hours."]}}